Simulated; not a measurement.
{"material": "amorphous SiO₂/largely crystalline HfO₂ with an oxide layer of 50% Ce and 50% Y", "family": "dipole layers between amorphous silica and largely crystalline hafnia", "design": {"dopant": "Y", "codopant": "Ce", "share": 50}, "added_cations_1e14_per_cm2": {"Ce": 3.63, "Y": 3.63}, "method": "Learned potentials made this structure. NEP89 quenched the two films, and PET-MAD relaxed them, and then, with every mass set to 25 u, melted the middle of the stack at 5000 K, held it at 3200 K for 4.5 ps, cooled it to 1400 K in 9 ps and then to 100 K, and relaxed it. r²SCAN at 500 eV (PAW, Γ point, dipole correction) then relaxed it for up to 12 steps, towards 0.12 eV/Å. Atoms tagged 0 stayed where the potentials put them, and those tagged 2 moved as one body. The undoped stacks' and crystalline oxides' values were calculated beforehand in the DFT code, with the same PAW files. A threshold shift is the vacuum step of a blank, which is the same stack with a layer of HfO₂, less this stack's.", "check_against_measurements": "This method missed its check: for six elements, differences between mean shifts were 0.32 V off, where 0.25 was allowed and predicting no change gives 0.44. That supports a large change's direction, and not its size. The other quantities are unchecked. No measured shift was compared for Ce. Measured with Y alone, in other stacks: −0.14 V for 0.1 nm of its oxide, and −0.22 V for 0.7 nm (Zheng et al., IEEE Transactions on Electron Devices, 2022).", "limits": "There is no silicon channel, gate metal or fixed charge, and the layer was put at the interface by hand. The potentials have no explicit long-range electrostatics. PET-MAD's energies favour large dipoles more than r²SCAN's do, so it probably exaggerates differences between layers. The slab's free faces can set its gap. The melt's height is fixed by an assumed volume for each oxide, which the added thickness mostly repeats.", "note": "This is one small glass. Its step scatters from glass to glass by 0.6 to 1.2 V, depending on the layer, so only the mean of many is a prediction. A state's shares are as the DFT code divides it among the atoms, and another division would give other shares.", "zero_of_the_shifts": "The blank only adds HfO₂ to HfO₂, which should shift nothing, yet its vacuum step lies 0.26 ± 0.05 V from that of the stack with no layer, for an unknown cause. So the zero of these shifts is unsure by about that much, and those from the blank were mostly more negative than the measured ones.", "threshold_shift_of_all_cells_V": {"mean": -0.413, "standard_error": 0.062, "cells": 125, "mean_from_the_stack_with_no_layer": -0.145}, "r2SCAN": {"vacuum_step_hafnia_less_silica_eV": -0.971, "slab_gap_eV": 1.249, "highest_filled_state_shares": {"O": 0.94, "Si": 0.0, "Hf": 0.05, "Ce": 0.0, "Y": 0.0}, "lowest_empty_state_shares": {"O": 0.03, "Si": 0.0, "Hf": 0.0, "Ce": 0.96, "Y": 0.0}, "threshold_shift_V": -0.411, "largest_force_left_eV_per_angstrom": 0.102, "dopants": {"Ce": {"effective_coordination_number": 4.8, "oxygen_bond_angstrom": 2.226, "share_of_its_oxygens_on_Si": 0.55, "share_of_its_oxygens_on_Hf": 0.5}, "Y": {"effective_coordination_number": 5.18, "oxygen_bond_angstrom": 2.266, "share_of_its_oxygens_on_Si": 0.6, "share_of_its_oxygens_on_Hf": 0.7}}, "Si_O_Si_bridges": 36, "oxygens_on_one_Si": 24, "O_O_bonds": 0}, "structure_from_the_learned_potentials": {"cell_angstrom": [10.5, 10.5, 29.0], "elements": "O O O O O O O O Si O Si O O O Si O Si O O Si O Si O O Si Si Si O O O Si O O O Si O Si O O O Si O O O O O O O O Si Si Si Si O Si O O O O Si O O Si O Si O Si O O O Si Si Hf O O Hf Hf O O O O Hf O O O O O Hf O Hf O O O O Hf O O Hf O Hf O Hf O O O O O O Hf O O O O Hf Hf Hf O Hf O O Hf O O O Hf O Hf O O O Hf Hf O O Hf O Hf O O O Hf O Hf O Ce Y Ce O O Y O O O Ce O O O O O O O Y O Ce O Y", "tags": "0010101011011011001010000001111001010101011010001010001011110011101010112121222212122121111211212112121222112222121121221121221221221121111212111111111111111111111111", "positions_angstrom": [[5.346, 7.885, 5.342], [6.791, 5.822, 5.742], [4.556, 2.396, 18.21], [0.037, 2.566, 6.558], [8.476, 7.082, 11.602], [3.437, 4.273, 7.976], [5.846, 6.293, 11.463], [1.665, 0.792, 5.589], [5.129, 7.033, 12.772], [6.17, 0.671, 9.948], [1.586, 2.216, 6.352], [7.444, 5.15, 9.891], [9.896, 9.968, 12.017], [2.336, 8.826, 7.088], [7.206, 10.218, 9.166], [1.764, 3.352, 9.845], [7.77, 0.373, 6.19], [4.191, 5.452, 5.718], [7.632, 4.773, 12.604], [1.474, 7.513, 7.564], [1.903, 9.23, 11.024], [8.383, 5.905, 6.012], [7.542, 0.557, 7.786], [5.347, 9.317, 7.538], [9.937, 8.491, 5.802], [5.214, 8.133, 8.652], [2.143, 9.734, 5.727], [2.252, 5.999, 15.314], [6.241, 8.016, 13.42], [4.026, 8.326, 9.676], [9.234, 0.686, 11.168], [5.153, 6.782, 7.737], [8.458, 3.424, 7.877], [7.572, 7.274, 15.96], [2.932, 2.97, 8.791], [5.035, 2.25, 11.893], [5.375, 6.476, 6.14], [3.683, 2.783, 14.179], [8.534, 5.994, 7.637], [10.139, 1.89, 10.518], [9.028, 3.075, 6.379], [9.835, 2.41, 18.237], [9.918, 4.526, 9.575], [8.937, 9.77, 5.891], [9.783, 6.376, 14.988], [9.098, 7.178, 5.265], [3.725, 9.862, 5.286], [1.899, 6.135, 6.784], [8.637, 10.261, 9.93], [8.52, 4.809, 8.747], [7.43, 5.862, 11.376], [2.922, 4.879, 6.546], [5.168, 9.394, 5.909], [10.449, 7.977, 7.256], [10.0, 10.114, 16.36], [0.84, 8.941, 5.022], [4.672, 5.819, 13.693], [4.104, 10.494, 11.34], [7.058, 9.704, 18.24], [3.174, 6.108, 16.644], [6.382, 10.398, 5.476], [2.355, 1.893, 7.738], [3.464, 8.981, 11.055], [4.118, 2.161, 9.501], [7.756, 1.387, 13.651], [8.192, 1.866, 5.682], [4.87, 1.3, 10.624], [2.261, 3.598, 5.754], [1.346, 7.299, 9.168], [8.988, 4.465, 5.527], [0.26, 3.431, 10.491], [8.706, 6.129, 16.256], [4.098, 2.499, 23.552], [1.31, 8.146, 16.566], [2.81, 4.252, 23.922], [2.797, 9.552, 16.573], [1.433, 4.25, 22.452], [0.311, 9.501, 22.156], [8.091, 5.994, 21.962], [8.085, 9.496, 21.961], [4.26, 7.584, 19.598], [4.095, 9.499, 23.553], [8.312, 4.539, 16.013], [5.564, 6.0, 22.155], [5.249, 7.749, 23.974], [6.861, 4.155, 20.249], [2.837, 9.499, 21.97], [1.245, 7.649, 14.63], [3.619, 0.834, 15.872], [0.584, 0.815, 18.706], [0.5, 3.358, 15.588], [8.055, 7.748, 23.914], [6.954, 0.762, 20.32], [0.291, 4.0, 11.984], [1.432, 7.752, 22.454], [0.467, 7.385, 12.769], [2.804, 0.749, 23.924], [3.303, 9.364, 19.931], [1.794, 7.672, 20.348], [4.101, 5.999, 23.55], [9.351, 4.393, 19.956], [6.684, 4.25, 22.447], [4.276, 0.701, 20.12], [10.496, 7.752, 23.978], [5.251, 4.249, 23.975], [2.807, 7.752, 23.926], [6.928, 7.824, 20.201], [1.838, 4.227, 20.358], [9.344, 9.499, 23.545], [2.841, 6.003, 21.969], [0.313, 2.501, 22.156], [5.56, 9.501, 22.157], [2.225, 6.07, 18.029], [9.346, 2.5, 23.546], [5.744, 4.072, 18.474], [8.352, 9.479, 19.83], [5.247, 0.75, 23.977], [3.084, 2.532, 19.843], [8.054, 0.752, 23.91], [10.494, 0.75, 23.974], [9.302, 2.746, 16.334], [7.108, 2.496, 18.238], [8.057, 4.252, 23.923], [9.414, 7.742, 19.984], [6.677, 0.751, 22.445], [8.087, 2.508, 21.962], [5.749, 0.801, 18.706], [0.316, 6.002, 22.161], [10.498, 4.248, 23.976], [1.719, 0.89, 20.374], [1.43, 0.75, 22.452], [9.345, 5.998, 23.548], [9.806, 9.563, 17.948], [4.003, 7.536, 16.675], [6.68, 7.751, 22.444], [9.313, 6.292, 17.77], [2.959, 5.903, 19.93], [4.287, 4.375, 19.789], [9.5, 0.696, 20.041], [2.839, 2.497, 21.97], [8.262, 6.012, 19.768], [5.561, 2.501, 22.157], [8.48, 2.614, 19.84], [6.707, 5.861, 18.287], [5.88, 7.865, 17.954], [5.525, 3.931, 13.206], [8.289, 8.314, 13.837], [3.913, 7.979, 12.237], [7.645, 10.309, 14.018], [2.637, 2.946, 16.193], [4.469, 9.759, 18.007], [8.052, 1.419, 12.033], [8.904, 0.772, 16.218], [4.288, 0.873, 13.874], [6.303, 1.988, 14.133], [1.932, 9.594, 18.545], [8.822, 2.459, 14.251], [0.975, 0.355, 16.54], [2.637, 9.134, 14.584], [1.978, 2.265, 18.213], [10.001, 9.082, 15.098], [0.513, 7.617, 18.481], [6.676, 8.637, 9.319], [0.116, 8.118, 10.853], [4.123, 4.767, 16.855], [9.704, 4.435, 13.692]]}, "structure_after_r2SCAN": {"cell_angstrom": [10.5, 10.5, 29.0], "elements": "O O O O O O O O Si O Si O O O Si O Si O O Si O Si O O Si Si Si O O O Si O O O Si O Si O O O Si O O O O O O O O Si Si Si Si O Si O O O O Si O O Si O Si O Si O O O Si Si Hf O O Hf Hf O O O O Hf O O O O O Hf O Hf O O O O Hf O O Hf O Hf O Hf O O O O O O Hf O O O O Hf Hf Hf O Hf O O Hf O O O Hf O Hf O O O Hf Hf O O Hf O Hf O O O Hf O Hf O Ce Y Ce O O Y O O O Ce O O O O O O O Y O Ce O Y", "tags": "0010101011011011001010000001111001010101011010001010001011110011101010112121222212122121111211212112121222112222121121221121221221221121111212111111111111111111111111", "positions_angstrom": [[5.346, 7.885, 5.342], [6.791, 5.822, 5.742], [5.221, 2.755, 18.126], [0.037, 2.566, 6.558], [8.691, 7.149, 11.495], [3.437, 4.273, 7.976], [6.018, 6.494, 11.458], [1.665, 0.792, 5.589], [5.404, 7.294, 12.782], [6.242, 0.743, 9.948], [1.586, 2.216, 6.352], [7.476, 5.194, 9.901], [9.851, 10.046, 12.093], [2.336, 8.826, 7.088], [7.233, 10.242, 9.176], [1.792, 3.36, 9.859], [7.77, 0.373, 6.19], [4.191, 5.452, 5.718], [7.77, 4.926, 12.587], [1.474, 7.513, 7.564], [1.994, 9.315, 11.03], [8.383, 5.905, 6.012], [7.542, 0.557, 7.786], [5.347, 9.317, 7.538], [9.937, 8.491, 5.802], [5.214, 8.133, 8.652], [2.143, 9.734, 5.727], [2.646, 6.309, 15.215], [6.534, 8.338, 13.283], [4.054, 8.347, 9.701], [9.239, 0.764, 11.196], [5.153, 6.782, 7.737], [8.458, 3.424, 7.877], [7.972, 7.665, 15.897], [2.932, 2.97, 8.791], [5.111, 2.379, 11.828], [5.375, 6.476, 6.14], [3.764, 3.127, 14.022], [8.534, 5.994, 7.637], [10.19, 1.923, 10.546], [9.028, 3.075, 6.379], [10.447, 2.779, 18.093], [9.934, 4.527, 9.556], [8.937, 9.77, 5.891], [10.136, 6.697, 14.911], [9.098, 7.178, 5.265], [3.725, 9.862, 5.286], [1.899, 6.135, 6.784], [8.654, 10.327, 9.965], [8.52, 4.809, 8.747], [7.577, 5.981, 11.347], [2.922, 4.879, 6.546], [5.168, 9.394, 5.909], [10.449, 7.977, 7.256], [10.483, 10.432, 16.268], [0.84, 8.941, 5.022], [5.053, 6.113, 13.79], [4.182, 10.588, 11.309], [7.636, 10.036, 18.101], [3.689, 6.457, 16.468], [6.382, 10.398, 5.476], [2.355, 1.893, 7.738], [3.558, 9.068, 11.073], [4.151, 2.185, 9.46], [7.862, 1.655, 13.688], [8.192, 1.866, 5.682], [4.94, 1.385, 10.589], [2.261, 3.598, 5.754], [1.41, 7.306, 9.162], [8.988, 4.465, 5.527], [0.291, 3.472, 10.497], [9.095, 6.494, 16.191], [4.752, 2.864, 23.388], [1.766, 8.481, 16.422], [3.463, 4.617, 23.758], [3.294, 9.848, 16.439], [2.086, 4.616, 22.288], [0.964, 9.866, 21.991], [8.744, 6.359, 21.797], [8.738, 9.861, 21.796], [4.862, 7.966, 19.404], [4.748, 9.864, 23.388], [8.605, 4.934, 15.99], [6.217, 6.365, 21.99], [5.903, 8.114, 23.809], [7.47, 4.459, 20.038], [3.49, 9.864, 21.805], [1.607, 7.96, 14.52], [3.98, 1.184, 15.756], [1.182, 1.182, 18.557], [0.66, 3.703, 15.452], [8.708, 8.113, 23.749], [7.595, 1.179, 20.128], [0.36, 4.088, 11.964], [2.086, 8.117, 22.289], [0.692, 7.557, 12.731], [3.458, 1.114, 23.759], [3.885, 9.743, 19.762], [2.423, 8.041, 20.189], [4.754, 6.364, 23.386], [9.953, 4.776, 19.801], [7.337, 4.615, 22.283], [4.918, 1.028, 19.966], [11.149, 8.117, 23.813], [5.904, 4.614, 23.81], [3.46, 8.117, 23.761], [7.539, 8.198, 20.048], [2.485, 4.582, 20.185], [9.997, 9.864, 23.38], [3.494, 6.368, 21.804], [0.966, 2.866, 21.992], [6.213, 9.866, 21.993], [2.79, 6.431, 17.888], [9.999, 2.865, 23.381], [6.363, 4.446, 18.253], [8.97, 9.831, 19.672], [5.9, 1.115, 23.812], [3.719, 2.908, 19.666], [8.707, 1.117, 23.745], [11.147, 1.115, 23.809], [9.492, 3.036, 16.352], [7.803, 2.89, 17.936], [8.71, 4.617, 23.758], [10.025, 8.092, 19.886], [7.33, 1.116, 22.28], [8.741, 2.873, 21.797], [6.352, 1.14, 18.545], [0.969, 6.367, 21.996], [11.151, 4.613, 23.811], [2.376, 1.232, 20.19], [2.084, 1.116, 22.287], [9.998, 6.363, 23.383], [10.356, 9.877, 17.857], [4.467, 7.916, 16.468], [7.333, 8.116, 22.279], [9.798, 6.7, 17.649], [3.584, 6.269, 19.772], [4.918, 4.783, 19.572], [10.134, 1.054, 19.901], [3.492, 2.862, 21.806], [8.841, 6.39, 19.626], [6.214, 2.866, 21.992], [9.101, 2.985, 19.69], [7.246, 6.268, 18.171], [6.427, 8.242, 17.774], [5.636, 4.171, 13.133], [8.598, 8.684, 13.784], [4.076, 8.113, 12.271], [7.876, 10.613, 14.19], [2.782, 3.428, 15.993], [5.036, 10.133, 17.807], [8.106, 1.56, 12.064], [9.356, 1.059, 16.191], [4.334, 1.145, 13.75], [6.382, 2.241, 14.076], [2.488, 9.926, 18.377], [8.888, 2.76, 14.284], [1.45, 0.69, 16.399], [2.992, 9.519, 14.417], [2.589, 2.632, 18.044], [10.42, 9.404, 14.999], [1.08, 7.943, 18.371], [6.686, 8.669, 9.321], [0.226, 8.152, 10.808], [4.633, 5.121, 16.657], [9.865, 4.699, 13.689]]}, "run_times": ["melt and quench of 2 cells with the learned potential PET-MAD, 64 runs (166 atoms): 2,122 to 6,489 s each on 4 vCPUs (AMD EPYC, Intel Xeon).", "r²SCAN relaxation, 128 runs (166 atoms): 437 to 18,633 s each on 16 vCPUs (AMD EPYC, Intel Xeon).", "HSE06 single point, 4 runs (166 atoms): 492 to 839 s each on 16 vCPUs (AMD EPYC)."]}